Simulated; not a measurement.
{"formula": "MnRuRh6", "space_group": "P4/mmm", "property": "magnetic moments under pressure", "method": {"name": "r²SCAN, from cells of slightly less and more volume with the shape and atoms relaxed, at 0 K", "program": "dft", "known_error": "In our tests of r²SCAN on three strongly magnetic metals, the net moment's fall with pressure was within 12% of the measured one in two of them, but three times too small in YFe₂, and in 29 crystals whose d ln m/d ln V was 1 or more, another meta-GGA found no magnetic order in half, and typically differed by a factor of two in the rest."}, "notes": ["The remaining notes are on the crystal's structure and ground state.", "r²SCAN can give a metal moments that are too large, or that the real one lacks, and can choose the wrong order."], "structure": {"cell": {"a": 5.374, "c": 3.797}, "sites": [["Mn", "1a", 0, 0, 0], ["Ru", "1c", 0.5, 0.5, 0], ["Rh", "2f", 0, 0.5, 0], ["Rh", "4k", 0.2532, 0.2532, 0.5]], "relaxed_in": "r²SCAN", "starting_structure": "a calculated one from the Alexandria database"}, "values": {"log_moment_slope_with_log_volume": 0.67, "hydrostatic_bulk_modulus_GPa": 253}, "ground_state": {"method": "r²SCAN", "program": "dft", "energy_above_hull_meV_per_atom": 13, "magnetic_order": "antiferromagnetic"}, "notes_on_the_results": {"notes": ["With 2% less and more volume (steps of 0.02 in ln V), and the shape and atoms relaxed, in the same magnetic order, the pressure changes by +5.33 and −4.81 GPa, which is a bulk modulus of 253 GPa. Each 1% of volume changes a by 0.34% and c by 0.32%.", "The integral of the spin density's size, which is 0.59 μB per atom, changes by −1.38% when squeezed and by +1.30% when stretched, so d ln m/d ln V is 0.67."]}, "run_times": {"this_property": ["r²SCAN relaxation in a fixed cell, 8 runs (16 atoms, 420 k-points, spin-polarised): from 35 s to 2.2 min (both of those: 1 step) on 16 vCPUs (Intel Xeon), summing to 10 min."]}}